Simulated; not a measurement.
{"formula": "Tl3Pb2PaS6", "space_group": "C2/m", "property": "spin–orbit splittings at the band edges", "method": {"name": "r²SCAN with spin–orbit coupling", "program": "dft", "known_error": "In our tests on 11 semiconductors with no atom heavier than tellurium, r²SCAN's split-off energies were typically 5% under the measured ones (in Carrier and Wei, arXiv:cond-mat/0403409), while its gaps are usually too narrow, and its spin splittings have had only one test against measurement (Sakano et al., arXiv:1205.3005)."}, "notes": ["The bands, and so the gap, were made self-consistent with spin–orbit coupling, with no atom moved.", "The crystal has an inversion, which with time reversal keeps every level twofold, so no band's spins are split.", "Coordinates of k are in the reciprocal axes of the conventional cell.", "The remaining notes are on the crystal's structure and ground state.", "Few compounds of Pa have been made, so a missing competing phase is likelier than usual.", "With spin–orbit coupling a gap in r²SCAN+rVV10 is usually too narrow, so it needn't be nearer the real one than the gap without."], "caution": "The crystal's structure or ground state is in some doubt; see the notes after the results.", "values": {"r²SCAN_gap_without_the_coupling_eV": 1.86, "r²SCAN_gap_with_the_coupling_eV": 1.73, "valence_top_at": "zone-boundary point k = (0, 0, 0.5)", "conduction_bottom_at": "zone-boundary point k = (0.5, 0.5, −0.5)", "valence_spin_splitting_meV": 0, "valence_spin_splitting_coefficient_α_eV_Å": 0, "conduction_spin_splitting_meV": 0, "conduction_spin_splitting_coefficient_α_eV_Å": 0}, "structure": {"cell": {"a": 7.283, "b": 12.466, "c": 7.633, "beta": 107.9}, "sites": [["Tl", "2a", 0, 0, 0], ["Tl", "4g", 0, 0.328, 0], ["Pb", "4h", 0, 0.1661, 0.5], ["Pa", "2d", 0, 0.5, 0.5], ["S", "4i", 0.2727, 0, 0.7174], ["S", "8j", 0.2187, 0.3488, 0.7056]], "relaxed_in": "r²SCAN+rVV10", "starting_structure": "a calculated one from the Alexandria database"}, "ground_state": {"method": "r²SCAN+rVV10", "program": "dft", "energy_above_hull_meV_per_atom": 0, "magnetic_order": "none"}, "notes_on_the_results": {"notes": ["Without the coupling, neither edge is a threefold level that lies clear of the other bands, so no split-off energy is given.", "The remaining notes are on the crystal's structure and ground state.", "Spin–orbit coupling narrows the gap in r²SCAN+rVV10 little, if at all. In our tests on such compounds of Pb, Bi or Po, that gap was typically 20 to 30% narrower than HSE06's, which may itself be too wide."]}, "run_times": {"this_property": ["r²SCAN single point, 2 runs (12 atoms): 10 s (30 k-points) and 20 s (5×5×5 k-mesh) on 4 vCPUs (Intel Xeon).", "r²SCAN single point with band energies, 2 runs (12 atoms, 30 k-points): 10 s (bands at 71 k-points) and 15 s (bands at 77 k-points) on 16 vCPUs (Intel Xeon).", "r²SCAN+SOC single point with band energies (12 atoms, 30 k-points, with a search for the band edges over many further k-points): 25 s on 16 vCPUs (Intel Xeon).", "Together these used 15 vCPU-minutes."]}}